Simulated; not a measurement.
{"subject": "a clean grain boundary", "material": "SnO2 (rutile)", "boundary": "(411) twin boundary", "method": "Plane-wave PAW DFT in our DFT code, at 0 K, without vibrations or spin–orbit coupling. The cell is a periodic bicrystal of 162 atoms, with two equivalent boundaries about 15 Å apart. r²SCAN relaxed its atoms (to 0.01 eV/Å, from a shaken start in place of the program's test for saddles) and its third vector, with the other two held at r²SCAN's bulk lattice. The boundary's energy is the bicrystal's excess over the perfect crystal, on the same k-points in the plane. The work of separation is the energy to part one boundary into two faces in 2 times its repeat, so it has no plastic work and no larger reconstruction. The faces are as the cut leaves them, and may keep part of the boundary. r²SCAN relaxed the faces on a coarser mesh, and their energy is on one as fine as the bicrystal's. The values in HSE06 and PBEsol are single points on r²SCAN's structures, scaled evenly to each method's own bulk volume. The bicrystal's mesh has 7 k-points (5 in HSE06), a Gaussian smearing of 0.01 eV is extrapolated to none, and the smooth cutoff's middle is 540 eV in r²SCAN, 510 eV in HSE06 and 510 eV in PBEsol. The search for lower electronic states was on for these energies.", "search": "Potentials only proposed the structures. 9,793 trials, many with annealing, varied the grains' slide and the boundary's number of atoms, in one coincidence cell alone, at the crystal's own composition. Most ran on the learned potential NEP89, and the learned potential PET-MAD ranked the best. The first two searches, which were independent, ended on the same energy. r²SCAN relaxed 4 candidates, and this is the lowest that ended soundly, or the simplest within 0.003 J/m² plus 0.7% of it. The cut is the weakest that the potential found among 102 from an anneal on formal charges.", "lab_check": "Too few measurements could be compared to pass or fail our energies of oxides' boundaries. The mean error of r²SCAN was 0.83 J/m² for 2 loosely measured polycrystals, MgO and Al₂O₃ (45% of their size). Two or three ordered boundaries stood for each.", "our_tests": "These are of samples from all our crystals. Of 62 boundaries searched again, about three times as long and from other seeds, 4 fell by 3 to 5% in energy and no other by over 1%. In 30, grains 1.7 times as thick changed the energy by 1.3% on average (at most 6.5%), and the excess volume by 0.03 Å (10% of its mean). Relaxing 13 again, with no symmetry and the program's own tolerances and test for saddles, left 12 within 0.5%, while one grain of the other transformed. On six, VASP's r²SCAN was within 3% of our DFT code's in the work of separation, and in the energy within 4%, or 0.003 J/m² for a twin of 0.02.", "doubts": ["Its work of separation is an upper bound, as a larger repeat or a further search may find a weaker cut.", "Some of these results are doubtful; see the notes after them."], "geometry": {"relation": "The upper grain is the lower one turned by 180° about the boundary's normal.", "disorientation_deg": 48, "lower_grain's_directions": {"x": "[01-1]"}, "r²SCAN_lattice_constants_A": [4.76, 4.76, 3.201], "in_series": ["twins by 180° about the boundary's normal"]}, "boundary_energy_J_m2": {"r²SCAN": 1.819, "HSE06": 1.791, "PBEsol": 1.633}, "work_of_separation_J_m2": {"r²SCAN": 1.67, "HSE06": 1.4, "PBEsol": 1.45}, "agreement": "The methods agree on the sign of the boundary's energy, and span 10% of r²SCAN's value. The methods agree on the sign of the work of separation, and span 16% of r²SCAN's value.", "r²SCAN_plain_faces": {"about": "r²SCAN relaxed the perfect crystal's slab, 14 Å thick or more and in its smallest repeat, at the flat cut on this plane that the potential found weakest. Where the grains' planes differ, it's the mean of their two slabs. Those faces may be polar, and then lie far above the reconstructed ones that a real crystal would have. The work to those faces is the work of that cleaving less the boundary's energy.", "work_of_cleaving_the_perfect_crystal_J_m2": 3.44, "work_of_separation_to_those_faces_J_m2": 1.62}, "r²SCAN_form": {"about": "A bond joins unlike atoms within 2.58 Å, so any between like atoms go uncounted. An atom is disturbed if its nearest shells, of twelve or more atoms, lie, as a root mean square, over a tenth of the shortest bond from their places in either grain. A hole's radius is the distance from its middle to the nearest nucleus. Counts are for one boundary.", "excess_volume_A3_per_A2": 0.38, "repeat_in_coincidence_cells": 1, "repeat's_area_A2": 66.8, "the_boundary's_plane_is": "no mirror or glide plane", "disturbed_atoms_per_nm2": 46.4, "net_bonds_missing_per_nm2": 3.0, "bonds_cut_in_separation_per_nm2": 15.0, "shortest_distances_A": {"bicrystal": {"O–O": 2.47, "O–Sn": 1.94, "Sn–Sn": 3.01}, "bulk": {"O–O": 2.61, "O–Sn": 2.06, "Sn–Sn": 3.2}}, "roomiest_hole's_radius_A": {"bicrystal": 2.36, "bulk": 1.9}}, "r²SCAN_sites": {"about": "The 12 most disturbed of the boundary's unlike sites, and then the bulk's.", "columns": ["element", "height_over_the_boundary_A", "in_each_repeat", "bonds", "shortest_bond_A", "mean_bond_A", "voronoi_volume_A3", "bader_charge_e"], "rows": [["O", 0.71, 1, 3, 2.14, 2.17, 17.3, -1.26], ["O", 0.16, 1, 2, 1.94, 1.95, 15.5, -1.3], ["O", -0.29, 1, 3, 1.96, 2.02, 12.8, -1.29], ["O", 0.05, 1, 3, 1.95, 2.03, 12.5, -1.28], ["O", -1.04, 1, 2, 2.0, 2.0, 18.2, -1.24], ["O", 0.86, 1, 3, 2.03, 2.07, 13.2, -1.28], ["O", -1.04, 1, 3, 2.04, 2.09, 13.5, -1.28], ["Sn", 0.63, 1, 6, 1.96, 2.07, 9.3, 2.59], ["Sn", -0.84, 1, 6, 2.0, 2.06, 9.2, 2.6], ["Sn", -0.28, 1, 6, 2.05, 2.17, 10.9, 2.49], ["O", 1.84, 1, 3, 2.01, 2.21, 17.0, -1.26], ["O", -0.33, 1, 3, 2.06, 2.09, 14.5, -1.3], ["Sn", "bulk", null, 6, 2.06, 2.06, 9.0, 2.63], ["O", "bulk", null, 3, 2.06, 2.06, 13.6, -1.31]]}, "band_edges_eV": {"about": "The bicrystal's levels are of its sampled k-points alone, which can miss their extremes by tenths of an eV, and a level within about 0.05 eV of an edge can't be told from it. The grains' edges are the perfect crystal's, aligned by the potentials at the atoms in their middles, and where the grains differ, the edge nearer to midgap is taken, and their offset alone narrows the cell's gap. A level beyond its edge, or a gap wider than the crystal's, comes from that sampling or the thin grains, and means only that no level was found in the gap there.", "r²SCAN": {"gap": 1.11, "the_perfect_crystal's_gap": 1.78, "highest_filled_level_over_the_valence_edge": 0.51, "lowest_empty_level_over_the_conduction_edge": -0.09, "upper_grain's_edges_over_the_lower's": 0.07}, "HSE06": {"gap": 2.16, "the_perfect_crystal's_gap": 2.93, "highest_filled_level_over_the_valence_edge": 0.58, "lowest_empty_level_over_the_conduction_edge": -0.1, "upper_grain's_edges_over_the_lower's": 0.09}, "PBEsol": {"gap": 0.46, "the_perfect_crystal's_gap": 0.92, "highest_filled_level_over_the_valence_edge": 0.38, "lowest_empty_level_over_the_conduction_edge": -0.03, "upper_grain's_edges_over_the_lower's": 0.05}}, "r²SCAN_other_forms": [{"repeat_in_coincidence_cells": 1, "boundary_energy_J_m2": 1.846, "excess_volume_A3_per_A2": 0.33}, {"repeat_in_coincidence_cells": 1, "boundary_energy_J_m2": 1.926, "excess_volume_A3_per_A2": 0.15}], "r²SCAN_structure": {"about": "The relaxed bicrystal, in Cartesian Å. One boundary lies at z = 15.04, and the other at about 1.", "cell": [[5.736, 0.0, 0.0], [-1.409, 11.641, 0.0], [-2.382, -5.122, 30.074]], "atoms": ["O 1.97 2.14 0.03", "O 2.51 6.91 0.18", "Sn 0.09 3.01 0.26", "O -0.77 11.40 0.73", "O 4.20 4.24 0.84", "Sn 2.15 8.87 1.17", "O 1.35 4.24 1.18", "O 2.07 10.93 1.22", "Sn 2.93 2.95 1.72", "O 4.78 2.07 1.93", "O -0.39 6.52 1.93", "Sn 0.34 11.23 2.32", "O 0.51 9.14 2.36", "O 1.76 1.64 2.68", "Sn 0.97 5.33 2.76", "O 3.32 8.82 2.89", "O 2.73 4.34 3.23", "Sn -0.70 7.80 3.45", "O 0.12 -0.14 3.64", "Sn -0.01 1.90 3.73", "O -0.11 3.99 3.75", "O 1.05 6.80 4.11", "O 2.96 -0.36 4.12", "Sn 3.21 10.19 4.58", "O 3.89 6.46 4.63", "O 4.01 2.30 4.78", "Sn 3.94 4.39 4.83", "O -0.84 9.09 5.06", "O 1.18 2.05 5.38", "O 2.05 8.89 5.68", "Sn 2.86 0.93 5.78", "Sn 2.21 6.84 5.78", "O 2.28 4.77 5.95", "O 4.56 -0.14 6.24", "O -0.58 4.47 6.44", "O 1.66 -0.38 6.79", "Sn 0.35 9.21 6.81", "O 0.51 7.16 6.93", "Sn 1.12 3.38 6.94", "O 2.79 2.27 7.41", "O 3.39 6.95 7.43", "O -0.09 2.06 7.95", "Sn -0.70 5.82 7.96", "Sn 0.00 0.00 7.96", "O -1.31 9.58 7.98", "O 0.94 4.69 8.50", "O 1.54 9.37 8.52", "Sn 3.21 8.26 8.98", "O 3.82 4.48 8.99", "Sn 3.98 2.43 9.12", "O 4.08 0.38 9.14", "O -0.83 7.17 9.48", "O 1.18 0.14 9.68", "O 2.05 6.87 9.97", "Sn 2.12 4.80 10.14", "Sn 2.87 -0.93 10.15", "O 2.27 2.75 10.25", "O 3.15 9.59 10.55", "O -0.57 2.56 10.86", "Sn 0.38 7.25 11.10", "O 0.31 9.34 11.14", "O 0.43 5.18 11.30", "Sn 1.12 1.45 11.35", "O 2.78 0.36 11.81", "O 3.28 4.84 11.81", "O -1.30 7.65 12.18", "Sn 0.01 -1.90 12.20", "O -0.12 0.14 12.29", "Sn -0.71 3.84 12.48", "O 1.60 7.30 12.70", "O 1.01 2.82 13.04", "Sn 3.35 6.31 13.16", "O 3.98 -1.64 13.25", "O 3.82 2.51 13.56", "Sn 3.99 0.41 13.61", "O -1.02 5.12 13.99", "O 0.96 -2.07 14.00", "Sn 1.40 8.69 14.20", "O 2.26 0.71 14.71", "O 2.98 7.40 14.75", "Sn 2.18 2.77 14.76", "O 0.13 7.40 15.08", "O -0.63 0.24 15.20", "Sn -1.50 8.63 15.67", "O 1.82 4.73 15.75", "O 3.76 -2.14 15.90", "Sn 0.94 0.32 16.33", "O 0.96 2.36 16.36", "Sn 0.39 6.11 16.53", "O 1.06 -1.74 16.62", "O 3.59 2.67 16.87", "O -1.33 7.15 17.11", "O 1.51 7.43 17.58", "O 2.62 -0.02 17.60", "Sn 2.02 3.69 17.62", "Sn 2.79 -2.06 17.68", "O 0.34 4.78 18.03", "O -0.19 0.24 18.09", "Sn -1.87 1.35 18.45", "O 3.21 5.05 18.61", "O -1.23 -2.46 18.71", "Sn -2.58 7.11 18.74", "O 2.19 2.39 19.17", "O 1.59 -2.23 19.31", "O -0.68 2.65 19.58", "Sn -0.09 -1.07 19.72", "Sn -0.85 4.68 19.76", "O -0.92 6.73 19.89", "O -1.78 0.02 20.15", "O 1.93 7.01 20.38", "O 1.09 0.23 20.74", "Sn 0.97 2.28 20.81", "O 0.84 4.35 20.89", "Sn 1.66 -3.54 20.89", "O -0.02 -2.42 21.32", "O -2.05 4.56 21.42", "O 2.87 -2.19 21.85", "Sn 2.80 -0.12 21.85", "Sn 2.02 5.68 21.95", "O 2.63 1.93 22.00", "O -0.23 2.15 22.47", "O 0.37 6.79 22.47", "O -2.50 7.01 22.95", "Sn -1.19 -2.56 23.00", "Sn -1.90 3.26 23.00", "O -1.30 -0.49 23.05", "O 1.58 -0.27 23.53", "O 2.18 4.36 23.53", "O -0.69 4.59 24.00", "Sn -0.08 0.84 24.05", "Sn -0.86 6.64 24.15", "O 0.48 -2.93 24.15", "O -1.74 1.96 24.58", "O 3.37 -2.71 24.68", "Sn 1.70 -1.58 25.11", "O 1.11 2.17 25.11", "Sn 0.97 4.24 25.19", "O 0.85 6.29 25.26", "O 0.01 -0.49 25.62", "O -2.01 6.50 25.85", "O 2.87 -0.21 26.11", "Sn 2.80 1.84 26.24", "Sn 3.45 -4.06 26.28", "O 2.63 3.87 26.42", "O 1.77 -2.90 26.69", "O -0.25 4.13 26.83", "Sn -1.21 -0.59 27.26", "O -1.15 -2.67 27.29", "O -1.26 1.46 27.39", "Sn -1.92 5.17 27.55", "O 2.14 6.28 27.91", "O 1.61 1.74 27.97", "Sn 0.57 -3.06 28.32", "Sn -0.08 2.83 28.38", "O -0.68 6.54 28.40", "O 0.44 -0.91 28.42", "O -2.46 -0.63 28.89", "O -1.64 3.85 29.13", "O 2.29 -3.38 29.38", "Sn 1.55 0.41 29.47", "O 0.98 4.16 29.64", "Sn 1.00 6.20 29.67"]}, "notes_on_the_results": {"doubts": ["Few or none of the search's random starts led straight to this form, so a lower one may well exist."]}, "run_times": ["search for the boundary's low forms, on the learned potential NEP89 (in LAMMPS) and the learned potential PET-MAD, 6 runs: 1,712 to 2,304 s each on 16 vCPUs (AMD EPYC, Intel Xeon).", "r²SCAN relaxation of the bulk, in our DFT code (6 atoms): 7 s on 16 vCPUs (AMD EPYC).", "r²SCAN relaxation of one form of the boundary, with single points of it and of the perfect crystal, in our DFT code, 4 runs (162 to 174 atoms): 176 to 350 s each on 16 vCPUs (AMD EPYC, Intel Xeon).", "r²SCAN single points of the bicrystal and the perfect crystal, in our DFT code, 3 runs (162 to 174 atoms): 16 to 23 s each on one H100.", "search for the weakest cut, on the learned potential PET-MAD (162 atoms): 255 s on 16 vCPUs (AMD EPYC).", "r²SCAN relaxation and single point of the cleaved cell, in our DFT code, 4 runs (78 to 324 atoms): 20 to 42 s each on one H100.", "search for the weakest cut, by annealing on formal charges and then on the learned potential PET-MAD (324 atoms): 604 s on 16 vCPUs (AMD EPYC).", "HSE06 relaxation of the bulk, in our DFT code (6 atoms): 44 s on 16 vCPUs (AMD EPYC).", "HSE06 single points of the bicrystal and the perfect crystal, in our DFT code (162 atoms): 102 s on one H100.", "HSE06 single point of the cleaved cell, in our DFT code (324 atoms): 170 s on one H100.", "PBEsol relaxation of the bulk, in our DFT code (6 atoms): 8 s on 16 vCPUs (AMD EPYC).", "PBEsol single points of the bicrystal and the perfect crystal, in our DFT code (162 atoms): 16 s on one H100.", "PBEsol single point of the cleaved cell, in our DFT code (324 atoms): 32 s on one H100.", "search for the perfect crystal's weakest flat cut, on the learned potential PET-MAD (78 atoms): 118 s on 8 vCPUs (AMD EPYC)."]}